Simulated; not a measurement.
{"formula": "Hf3Ti3Ge2Si", "space_group": "P-62m", "property": "relaxed structure and formation energy", "method": {"name": "r²SCAN", "program": "dft", "known_error": "On alloys and other crystals with few anions or none in our tests, it missed measured formation enthalpies by 0.05 eV per atom and volumes by 1.5% on average. Its competing phases and elements may have used any of our builds. Put on one zero, their energies agreed within 0.13 meV per atom in nine of ten, but about one magnetic run in fifty ended in another state."}, "notes": ["A learned potential took the relaxation's first steps, and DFT finished it. No distortion of lower symmetry was looked for, except any that an order of spins or orbitals brings, so the crystal may be unstable against one.", "In our tests the cohesive energies of 22 transition metals missed by 0.4 eV per atom on average, and a compound carries its elements' errors in proportion.", "The states at the Fermi level are averaged over about 0.1 eV.", "Our list of phases has no other structure of this formula, so none was compared."], "values": {"formation_energy_eV_per_atom": -0.785, "energy_above_hull_meV_per_atom": 0, "cohesive_energy_eV_per_atom": 5.85, "band_gap_eV": 0.0, "states_at_fermi_level_per_eV_per_atom": 0.46, "unenhanced_sommerfeld_coefficient_mJ_per_K2_per_mol_of_atoms": 1.1, "density_g_per_cm3": 9.0, "volume_Å3_per_atom": 17.47, "magnetic_order": "none", "formation_energy_with_spin_orbit_eV_per_atom": -0.785, "band_gap_with_spin_orbit_eV": 0.0, "states_at_fermi_level_with_spin_orbit_per_eV_per_atom": 0.47, "dimensions_of_bonding": 3, "is_polar": false, "nearest_neighbours_Å": {"Ti–Si": 2.52, "Ti–Ge": 2.7, "Hf–Si": 2.82}, "neighbours": {"Hf": "1 Si at 2.82 Å, 4 Ge at 2.82 Å, 6 Ti (4 at 3.08 and 2 at 3.09 Å) and 6 Hf at 3.70 Å", "Ti": "2 Si at 2.52 Å, 2 Ge at 2.70 Å, 2 Ti at 2.96 Å and 6 Hf (4 at 3.08 and 2 at 3.09 Å)", "Ge": "3 Ti at 2.70 Å and 6 Hf at 2.82 Å", "Si": "6 Ti at 2.52 Å and 3 Hf at 2.82 Å"}, "shortest_distances_of_other_pairs_Å": {"Ge–Ge": 3.7, "Si–Si": 3.7}, "lowest_mixture_of_other_formulas": [{"formula": "HfTiGe", "space_group": "P-62m", "share_of_atoms": 0.667, "formation_energy_eV_per_atom": -0.752, "structure_is_from": "OQMD"}, {"formula": "HfTiSi", "space_group": "P-62m", "share_of_atoms": 0.333, "formation_energy_eV_per_atom": -0.798, "structure_is_from": "OQMD"}], "energy_above_that_mixture_meV_per_atom": -18}, "structure": {"cell": {"a": 7.004, "c": 3.702}, "sites": [["Hf", "3f", 0.4028, 0, 0], ["Ti", "3g", 0.7557, 0, 0.5], ["Ge", "2d", "1/3", "2/3", 0.5], ["Si", "1a", 0, 0, 0]], "relaxed_in": "r²SCAN", "before_relaxation": {"source": "a calculated one from the Open Quantum Materials Database", "space_group": "P-62m", "cell": {"a": 7.029, "c": 3.706}, "sites": [["Hf", "3f", 0.4018, 0, 0], ["Ti", "3g", 0.755, 0, 0.5], ["Ge", "2d", "1/3", "2/3", 0.5], ["Si", "1a", 0, 0, 0]]}}, "notes_on_the_results": {"notes": ["The values with spin–orbit coupling rest on a further run, with no atom moved. All the others leave it out. The coupling's change in the states at the Fermi level is only rough, above all near a band's edge, since its tetrahedra aren't corrected for the bands' curvature.", "The hull is built from a list of measured and predicted phases of these elements, in the same method. Most of those were relaxed by a learned potential and then loosely by DFT, which in a few left the potential's cell as it was. Where a further search of such a phase's structure and magnetic order ended lower and lowers the hull, that result counts.", "The formation energy is relative to hcp Hf, ω-Ti (lower in r²SCAN than its usual form), diamond Ge and diamond Si.", "The relaxed crystal is itself among the listed phases, one from OQMD.", "No lower state came from starting with parallel or opposed spins."]}, "run_times": {"relaxation_and_ground_state": ["The learned potential PET-MAD, first guess at the structure, which DFT may not use (9 atoms): 10 s on 4 vCPUs (AMD EPYC).", "r²SCAN single point, 9 runs: from 11 s (9 atoms, 96 k-points, spin-polarised) to 40 s (18 atoms, 5×5×5 k-mesh, spin-polarised, light settings) on 4 vCPUs (AMD EPYC), summing to 3.1 min.", "r²SCAN single point, 3 runs (18 atoms, 180 k-points, spin-polarised, light settings): 30 to 38 s each on 16 vCPUs (AMD EPYC), summing to 1.7 min.", "r²SCAN relaxation (9 atoms, 270 k-points, 5 steps): 21 s on 4 vCPUs (AMD EPYC).", "r²SCAN single point with band energies (9 atoms, 396 k-points, bands at 148 k-points): 12 s on 16 vCPUs (AMD EPYC).", "r²SCAN single point with density of states (9 atoms, 128 k-points, 1,024-point k-mesh for the density of states): 20 s on 4 vCPUs (AMD EPYC).", "r²SCAN+SOC single point with density of states (9 atoms, 128 k-points, 1,024-point k-mesh for the density of states): 28 s on 16 vCPUs (AMD EPYC).", "Together these used 53 vCPU-minutes."]}}